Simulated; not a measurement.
{"formula": "Na3Ba3Bi2As", "space_group": "P-62m", "property": "electric field gradients and quadrupole couplings", "method": {"name": "r²SCAN+rVV10", "program": "dft", "known_error": "In our tests on 74 crystals, 83 quadrupole couplings of various elements lay typically 10% from the measured ones, and within 25% four times in five, though small ones can be far off."}, "notes": ["The gradients are for atoms at rest. Vzz is the tensor's principal value of largest size. A coupling is the size of eQVzz/h, for the isotope's tabulated quadrupole moment Q (Stone, IAEA, INDC(NDS)-0833, 2021, and for Bi arXiv:2503.19488). The gradients are calculated with harder PAW data than usual, which can change the gradients at elements other than Bi by about a tenth.", "Spin–orbit coupling is left out, which can move the gradients at and beside Bi. In our tests it moved some heavy elements' by next to nothing, and Bi's in Bi₂Se₃ by over half.", "The remaining notes are on the crystal's structure and ground state.", "The ground state's two gaps alone don't show whether spin–orbit coupling has inverted the bands.", "Without spin–orbit coupling, the gap in r²SCAN+rVV10 of a compound of Pb, Bi or Po can be far wider than the real one, as it is in PbTe and Bi₂Te₃.", "With spin–orbit coupling a gap in r²SCAN+rVV10 is usually too narrow, unless the bands are inverted, so it needn't be nearer the real one than the gap without."], "values": {"sites": {"Na": {"Vzz_1e21_V_per_m2": -0.38, "asymmetry": 0.79, "isotope": "23Na", "quadrupole_coupling_size_MHz": 0.952, "highest_NQR_line_MHz": 0.524}, "Ba": {"Vzz_1e21_V_per_m2": 6.86, "asymmetry": 0.12, "isotope": "137Ba", "quadrupole_coupling_size_MHz": 39.1, "highest_NQR_line_MHz": 19.6}, "Bi": {"Vzz_1e21_V_per_m2": -14.3, "asymmetry": 0.0, "Vzz_axis": "along c", "isotope": "209Bi", "quadrupole_coupling_size_MHz": 146, "highest_NQR_line_MHz": 24.3}, "As": {"Vzz_1e21_V_per_m2": 2.9, "asymmetry": 0.0, "isotope": "75As", "quadrupole_coupling_size_MHz": 21.8, "highest_NQR_line_MHz": 10.9}}}, "structure": {"cell": {"a": 8.454, "c": 5.019}, "sites": [["Na", "3f", 0.2327, 0, 0], ["Ba", "3g", 0.6017, 0, 0.5], ["Bi", "2c", "1/3", "2/3", 0], ["As", "1b", 0, 0, 0.5]], "relaxed_in": "r²SCAN+rVV10", "starting_structure": "a calculated one from the Open Quantum Materials Database"}, "ground_state": {"method": "r²SCAN+rVV10", "program": "dft", "energy_above_hull_meV_per_atom": 21, "magnetic_order": "none"}, "notes_on_the_results": {"notes": ["By Löwdin's projections, Bi's p orbital along the axis of Vzz holds 1.36 electrons, and the two across it 1.38 each on average. These counts move charge from anions to cations, so they compare only between sites with like neighbours, and to about 0.03 electron. In our tests an imbalance of under 0.2 electron followed the gradient poorly."]}, "run_times": {"this_property": ["r²SCAN+rVV10 single point with electric field gradients (9 atoms, 200 k-points, 800 eV cutoff): 2.5 min on 4 vCPUs (Intel Xeon).", "r²SCAN+rVV10 single point (9 atoms, 200 k-points): 64 s on 4 vCPUs (Intel Xeon).", "Together these used 14 vCPU-minutes."]}}